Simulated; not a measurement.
{"material": "amorphous Er₂Hf₂O₇ on GaN", "family": "amorphous insulators on GaN and silicon carbide", "design": {"channel": "GaN", "host": "Hf", "guest": "Er", "share": 0.5, "nitrogen": 0}, "what": "one cell of amorphous Er₂Hf₂O₇", "formula": "Er18Hf18O63", "method": "Quenched from the melt with the learned potential PET-MAD, which also gave the vibrations, and relaxed with its cell in r²SCAN (our DFT code). The gap with vibrations is from one snapshot, so its difference from the gap at rest is noisy. A gap is at Γ. It passes over one filled level for every 20 anions, and up to as many empty ones that are spread over fewer than ten atoms. The optical permittivity is from r²SCAN in VASP.", "check_against_measurements": {"summary": "Barriers for holes were compared with 18 photoemission values from three groups, mostly of simple oxides on GaN. A change of insulator within one group's values was 0.63 eV off, against 1.03 eV for predicting no change, but among the metal oxides alone it was hardly better than predicting no change. Barriers for electrons failed the same check (1.6 eV off, no better than no change), and oxynitrides, the interface's own dipole and the other properties are unchecked.", "properties": {"barrier for holes": {"bar": "missed, with an error in a change of 0.63 eV, where 0.5 was allowed and predicting no change gives 1.03", "least_change_taken_as_resolved": "0.65 eV"}}, "failed": {"barrier for electrons": "an error in a change of 1.63 eV, against a bar of 0.50 and 1.60 for predicting no change"}}, "caveats": ["The learned potential treated Er as Y. DFT has Er with its 4f shell in the core, so the edges leave out any 4f levels.", "The hybrid's gaps of these glasses can miss those of real films by about 2 eV either way. Silica's is 9.9 eV against a measured 8.9 (Afanas'ev and Stesmans, 2000), and MgO's barriers on GaN are 2.3 eV for holes and 0.1 for electrons, against a measured 1.2 and 2.8 (Supardan and colleagues, 2019)."], "caution": "Some of these results are doubtful; see the notes after them.", "quench_ps": 13.8, "partly_crystallised": false, "density_g_cm3": 8.734, "optical_permittivity_zz": 3.862, "gap_ev": {"r2scan": 4.21, "hse06": 5.241, "dielectric_dependent_pbe0": 6.066, "dielectric_dependent_pbe0_with_vibrations": 5.662}, "cations": {"Er": {"anions_around": 6.722, "median_bond_angstrom": 2.27}, "Hf": {"anions_around": 5.944, "median_bond_angstrom": 2.082}}, "largest_force_left_ev_angstrom": 0.034, "structure_from_learned_potential": {"lattice_angstrom": [[11.23, 0.0, 0.0], [0.0, 11.23, 0.0], [0.0, 0.0, 11.23]], "sites_fractional": [["Hf", 0.8845, 0.6119, 0.6587], ["Hf", 0.3305, 0.7575, 0.8854], ["O", 0.0411, 0.7968, 0.7569], ["Er", 0.233, 0.2434, 0.6493], ["Er", 0.6396, 0.3522, 0.2276], ["O", 0.2239, 0.1082, 0.8288], ["Hf", 0.6772, 0.4109, 0.5311], ["Er", 0.7617, 0.8865, 0.1731], ["O", 0.7912, 0.8254, 0.3785], ["O", 0.038, 0.1886, 0.0648], ["Hf", 0.5098, 0.7039, 0.1675], ["O", 0.0996, 0.3673, 0.5894], ["O", 0.0285, 0.5626, 0.0686], ["Er", 0.9398, 0.2675, 0.5732], ["O", 0.5418, 0.6769, 0.3639], ["O", 0.1785, 0.6422, 0.3632], ["O", 0.7102, 0.5851, 0.7984], ["Hf", 0.9225, 0.1607, 0.3095], ["O", 0.4777, 0.6375, 0.7819], ["O", 0.5709, 0.8716, 0.1117], ["Er", 0.4129, 0.975, 0.6111], ["Hf", 0.3838, 0.5177, 0.6919], ["O", 0.1983, 0.7768, 0.0013], ["O", 0.8774, 0.2415, 0.8959], ["O", 0.0125, 0.6247, 0.5396], ["O", 0.8214, 0.7763, 0.6807], ["O", 0.8911, 0.6253, 0.2791], ["O", 0.2745, 0.5335, 0.0165], ["Er", 0.2076, 0.9667, 0.3903], ["O", 0.6926, 0.686, 0.1787], ["Hf", 0.5763, 0.9648, 0.9496], ["O", 0.2888, 0.8513, 0.7303], ["Er", 0.1807, 0.6497, 0.1581], ["O", 0.3381, 0.1052, 0.295], ["Er", 0.8709, 0.8517, 0.8545], ["Hf", 0.5279, 0.2653, 0.7432], ["Hf", 0.4812, 0.9946, 0.2379], ["Hf", 0.3624, 0.428, 0.13], ["O", 0.0832, 0.8742, 0.5173], ["Er", 0.6328, 0.7373, 0.6899], ["O", 0.5825, 0.3902, 0.8712], ["O", 0.0879, 0.0992, 0.3126], ["Hf", 0.4357, 0.2185, 0.4163], ["Hf", 0.8657, 0.614, 0.1013], ["Er", 0.9951, 0.7585, 0.3884], ["Hf", 0.8593, 0.1396, 0.0437], ["O", 0.0283, 0.1486, 0.6988], ["O", 0.5912, 0.9024, 0.6026], ["O", 0.7211, 0.6109, 0.5434], ["O", 0.3183, 0.5802, 0.5388], ["O", 0.3949, 0.8325, 0.2567], ["O", 0.3246, 0.8277, 0.4916], ["O", 0.212, 0.4041, 0.2304], ["O", 0.5287, 0.4459, 0.6119], ["O", 0.8396, 0.4309, 0.6188], ["O", 0.2937, 0.3116, 0.4654], ["Hf", 0.5916, 0.5542, 0.9324], ["Er", 0.6905, 0.9917, 0.4622], ["O", 0.1039, 0.834, 0.2446], ["O", 0.8001, 0.2357, 0.1814], ["Hf", 0.3582, 0.6863, 0.3943], ["O", 0.4533, 0.3179, 0.2577], ["O", 0.2368, 0.0587, 0.5647], ["O", 0.85, 0.114, 0.4604], ["O", 0.9107, 0.0175, 0.1758], ["O", 0.6574, 0.0152, 0.2738], ["O", 0.7572, 0.5024, 0.0135], ["O", 0.4726, 0.6889, 0.9941], ["O", 0.8872, 0.7808, 0.0404], ["O", 0.6915, 0.2777, 0.6736], ["O", 0.7442, 0.0123, 0.0022], ["O", 0.4942, 0.036, 0.4275], ["O", 0.3651, 0.6024, 0.2257], ["O", 0.3626, 0.3547, 0.7549], ["O", 0.5378, 0.4931, 0.1073], ["O", 0.1265, 0.3393, 0.8394], ["O", 0.2442, 0.6133, 0.7752], ["Er", 0.1737, 0.7201, 0.6188], ["Er", 0.7919, 0.4023, 0.8248], ["O", 0.3237, 0.2711, 0.0403], ["O", 0.4918, 0.0841, 0.0819], ["O", 0.4027, 0.9207, 0.9209], ["O", 0.9854, 0.0068, 0.9103], ["Er", 0.1161, 0.9696, 0.7024], ["O", 0.9828, 0.3116, 0.3803], ["Er", 0.0813, 0.9314, 0.0781], ["Er", 0.1464, 0.44, 0.4194], ["Hf", 0.7211, 0.6518, 0.3657], ["Er", 0.1979, 0.208, 0.191], ["O", 0.9431, 0.5389, 0.8086], ["O", 0.5129, 0.1179, 0.8469], ["O", 0.2363, 0.0419, 0.0794], ["O", 0.6618, 0.8436, 0.8548], ["Er", 0.1181, 0.5169, 0.8949], ["O", 0.4443, 0.1805, 0.6076], ["O", 0.6128, 0.2752, 0.4252], ["Hf", 0.3498, 0.1096, 0.9643], ["Hf", 0.059, 0.1887, 0.8773], ["O", 0.7099, 0.4717, 0.3564]]}, "structure_after_r2scan": {"lattice_angstrom": [[11.411, -0.237, 0.009], [-0.237, 10.96, -0.065], [0.009, -0.065, 10.998]], "sites_fractional": [["Hf", 0.9107, 0.61, 0.6697], ["Hf", 0.3175, 0.7641, 0.8884], ["O", 0.058, 0.6891, 0.7464], ["Er", 0.2328, 0.2445, 0.652], ["Er", 0.6433, 0.3572, 0.2043], ["O", 0.2278, 0.1137, 0.8235], ["Hf", 0.6842, 0.4013, 0.5254], ["Er", 0.7609, 0.8873, 0.1939], ["O", 0.8116, 0.8102, 0.3736], ["O", 0.0338, 0.181, 0.0652], ["Hf", 0.5127, 0.7049, 0.1601], ["O", 0.1087, 0.3831, 0.6037], ["O", 0.0244, 0.5708, 0.0575], ["Er", 0.9499, 0.2783, 0.5875], ["O", 0.5444, 0.6775, 0.3597], ["O", 0.1833, 0.6421, 0.3643], ["O", 0.7421, 0.6555, 0.9269], ["Hf", 0.9236, 0.1619, 0.3245], ["O", 0.5291, 0.6338, 0.7527], ["O", 0.5763, 0.8775, 0.1126], ["Er", 0.3995, 0.9745, 0.6107], ["Hf", 0.404, 0.5206, 0.6815], ["O", 0.1867, 0.7789, 0.9997], ["O", 0.8787, 0.219, 0.8891], ["O", 0.0128, 0.6036, 0.5214], ["O", 0.837, 0.7715, 0.7024], ["O", 0.8855, 0.6101, 0.2654], ["O", 0.2623, 0.5401, 0.011], ["Er", 0.2024, 0.9654, 0.3891], ["O", 0.6904, 0.6846, 0.1753], ["Hf", 0.5757, 0.9777, 0.9505], ["O", 0.2667, 0.8538, 0.7304], ["Er", 0.1746, 0.6468, 0.1557], ["O", 0.3301, 0.1108, 0.2862], ["Er", 0.8348, 0.85, 0.8849], ["Hf", 0.5269, 0.2671, 0.7332], ["Hf", 0.4852, 0.998, 0.2436], ["Hf", 0.3545, 0.4343, 0.1237], ["O", 0.0829, 0.8576, 0.5225], ["Er", 0.6529, 0.7662, 0.6612], ["O", 0.6063, 0.4101, 0.8397], ["O", 0.0858, 0.1001, 0.3223], ["Hf", 0.423, 0.2308, 0.406], ["Hf", 0.8576, 0.6038, 0.0841], ["Er", 0.994, 0.7435, 0.3806], ["Hf", 0.8573, 0.1465, 0.058], ["O", 0.039, 0.1468, 0.692], ["O", 0.5841, 0.9252, 0.5944], ["O", 0.7269, 0.607, 0.5451], ["O", 0.33, 0.5766, 0.5301], ["O", 0.398, 0.8336, 0.2526], ["O", 0.3228, 0.8304, 0.4895], ["O", 0.2086, 0.4042, 0.228], ["O", 0.5301, 0.425, 0.5918], ["O", 0.8325, 0.4223, 0.6383], ["O", 0.2833, 0.3122, 0.4644], ["Hf", 0.5895, 0.5735, 0.9223], ["Er", 0.6584, 0.0779, 0.4886], ["O", 0.1069, 0.8327, 0.246], ["O", 0.7993, 0.2341, 0.2009], ["Hf", 0.3646, 0.6899, 0.3861], ["O", 0.4552, 0.3381, 0.2546], ["O", 0.2279, 0.0548, 0.5668], ["O", 0.8504, 0.1259, 0.4782], ["O", 0.9083, 0.0209, 0.1835], ["O", 0.6554, 0.0126, 0.2977], ["O", 0.7646, 0.4391, 0.0461], ["O", 0.4651, 0.6991, 0.9789], ["O", 0.8951, 0.7943, 0.0628], ["O", 0.6782, 0.2418, 0.6437], ["O", 0.7501, 0.0073, 0.0044], ["O", 0.4712, 0.0461, 0.4271], ["O", 0.3621, 0.6073, 0.2164], ["O", 0.3692, 0.361, 0.756], ["O", 0.5314, 0.5056, 0.0885], ["O", 0.1179, 0.3426, 0.8483], ["O", 0.2783, 0.6147, 0.7716], ["Er", 0.1841, 0.7023, 0.6021], ["Er", 0.7957, 0.3838, 0.8515], ["O", 0.3185, 0.2718, 0.0401], ["O", 0.4933, 0.0938, 0.0867], ["O", 0.4032, 0.9282, 0.9172], ["O", 0.0005, 0.9752, 0.8851], ["Er", 0.1067, 0.9598, 0.6965], ["O", 0.9884, 0.3185, 0.393], ["Er", 0.065, 0.9223, 0.0771], ["Er", 0.1458, 0.4428, 0.4215], ["Hf", 0.7242, 0.6462, 0.3606], ["Er", 0.1909, 0.205, 0.1895], ["O", 0.9216, 0.5224, 0.832], ["O", 0.5164, 0.1304, 0.8526], ["O", 0.2236, 0.0404, 0.0718], ["O", 0.6511, 0.8695, 0.832], ["Er", 0.1117, 0.5341, 0.8794], ["O", 0.4297, 0.1795, 0.6068], ["O", 0.6096, 0.2582, 0.4133], ["Hf", 0.3451, 0.1082, 0.9642], ["Hf", 0.0619, 0.1805, 0.8764], ["O", 0.7073, 0.4614, 0.3506]]}, "notes_on_the_results": {"known_limit": "Against 12 measured cases on GaN and SiC, ten of this method's conduction edges were within about 0.8 eV, as often high as low. MgO's was about 3 eV too low, and that of an oxide of Al and Ti 1.5 eV too high. So a change in the barrier for electrons between insulators was no better than predicting none. Where our DFT code holds a lanthanide's 4f shell in the core, it uses pslibrary's PAW files with an added f projector. That projector was set by agreement with VASP, so a repeat in VASP isn't wholly independent. "}, "run_times": ["r²SCAN and HSE06 on the channel's crystal in our DFT code (4 atoms): 11 s on 16 vCPUs (Intel Xeon).", "melt, quench and vibrations of the glass with PET-MAD, 6 runs (99 atoms): 1,912 to 2,862 s each on 4 vCPUs (AMD EPYC).", "r²SCAN relaxation of the glass in our DFT code, 6 runs (99 atoms): 216 to 618 s each on 16 vCPUs (AMD EPYC, Intel Xeon).", "levels of the glass in our DFT code, once with HSE06 and twice with dielectric-dependent PBE0, 6 runs (99 atoms): 342 to 665 s each on 16 vCPUs (AMD EPYC, Intel Xeon).", "melt and quench of the insulator on the channel with PET-MAD, 10 runs (276 atoms): 792 to 3,692 s each on 16 vCPUs (AMD EPYC).", "r²SCAN relaxation of the stack in our DFT code, 10 runs (366 atoms): 374 to 838 s each on 16 vCPUs (AMD EPYC, Intel Xeon)."]}